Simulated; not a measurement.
{"formula": "C22H23ClN2O3", "space_group": "P1", "property": "band gap", "method": {"name": "HSE06, without phonons or spin–orbit coupling, but for the values that name the coupling", "program": "dft", "known_error": "In our tests on crystals of molecules or rare-gas atoms, HSE06's gap was 2 to 4.6 eV narrower than our G₀W₀'s and 3.8 narrower than one measured band gap, though 0.3 above one edge of absorption."}, "notes": ["Coordinates of k are in the reciprocal axes of the conventional cell."], "values": {"band_gap_eV": 4.11, "gap_type": "indirect", "valence_top_at": "zone-boundary point k = (0, 0.5, −0.5)", "conduction_bottom_at": "zone-boundary point k = (0.5, 0, 0)", "least_direct_gap_eV": 4.17, "least_direct_gap_at": "zone-boundary point k = (−0.5, 0.5, 0.5)", "band_gap_with_spin_orbit_eV": 4.11}, "structure": {"cell": {"a": 6.562, "b": 7.832, "c": 9.121, "alpha": 95.09, "beta": 106.12, "gamma": 93.61}, "sites": [["C", "1a", 0, 0, 0], ["C", "1a", 0.0177, 0.5258, 0.1337], ["C", "1a", 0.1408, 0.2016, 0.2925], ["C", "1a", 0.2012, 0.2691, 0.1536], ["C", "1a", 0.2078, 0.0992, 0.0465], ["C", "1a", 0.2308, 0.9192, 0.4048], ["C", "1a", 0.2588, 0.6804, 0.8206], ["C", "1a", 0.2912, 0.3387, 0.5337], ["C", "1a", 0.3174, 0.0951, 0.3751], ["C", "1a", 0.3488, 0.4597, 0.6627], ["C", "1a", 0.3879, 0.9903, 0.1283], ["C", "1a", 0.4243, 0.3553, 0.2036], ["C", "1a", 0.4187, 0.2096, 0.5196], ["C", "1a", 0.4071, 0.8118, 0.4807], ["C", "1a", 0.4924, 0.0789, 0.292], ["C", "1a", 0.5542, 0.4557, 0.762], ["C", "1a", 0.5727, 0.2582, 0.2741], ["C", "1a", 0.6259, 0.2088, 0.6094], ["C", "1a", 0.664, 0.9819, 0.3945], ["C", "1a", 0.6931, 0.3375, 0.7333], ["C", "1a", 0.7322, 0.6964, 0.4713], ["C", "1a", 0.7676, 0.0883, 0.5551], ["H", "1a", -0.0155, 0.129, 0.2498], ["H", "1a", 0.1211, 0.7523, 0.8167], ["H", "1a", 0.1691, 0.5914, 0.2058], ["H", "1a", 0.1277, 0.9391, 0.4794], ["H", "1a", 0.1316, 0.8504, 0.2961], ["H", "1a", 0.2865, 0.6026, 0.9173], ["H", "1a", 0.3232, 0.8595, 0.1316], ["H", "1a", 0.3995, 0.7695, 0.8337], ["H", "1a", 0.3409, 0.6799, 0.4772], ["H", "1a", 0.4564, 0.4861, 0.1805], ["H", "1a", 0.474, 0.861, 0.6034], ["H", "1a", 0.5043, 0.9828, 0.0634], ["H", "1a", 0.6092, 0.5511, 0.8612], ["H", "1a", 0.6565, 0.5672, 0.4662], ["H", "1a", 0.7405, 0.303, 0.3178], ["H", "1a", 0.7894, 0.9634, 0.3383], ["H", "1a", 0.8258, -0.0013, 0.6395], ["H", "1a", 0.8541, 0.3467, 0.8088], ["H", "1a", 0.8526, 0.6897, 0.4095], ["H", "1a", 0.8139, 0.7385, 0.5932], ["H", "1a", 0.9102, 0.1657, 0.5507], ["H", "1a", 0.9082, 0.5136, 0.204], ["H", "1a", 0.9511, 0.6013, 0.0399], ["O", "1a", 0.0467, 0.3622, 0.0648], ["O", "1a", 0.1193, 0.338, 0.4059], ["O", "1a", 0.2058, 0.5724, 0.6793], ["N", "1a", 0.5719, 0.808, 0.4017], ["N", "1a", 0.8381, 0.9176, 0.9664], ["Cl", "1a", 0.2531, 0.1617, 0.8711]], "relaxed_in": "r²SCAN+rVV10", "starting_structure": "a measured one from the Crystallography Open Database"}, "ground_state": {"method": "r²SCAN+rVV10", "program": "dft", "energy_above_hull_meV_per_atom": 267, "band_gap_eV": 3.12, "magnetic_order": "none"}, "notes_on_the_results": {"notes": ["Spin–orbit coupling doesn't change the gap in r²SCAN on this structure, and so is taken not to change HSE06's.", "The remaining notes are on the crystal's structure and ground state.", "Its volume ends 7% smaller than in the measured structure from which it began. The calculation leaves out thermal and zero-point expansion."]}, "run_times": {"this_property": ["HSE06 single point with band energies (51 atoms, 12 k-points, bands at 7 k-points): 44 s on 16 vCPUs (AMD EPYC).", "r²SCAN single point, 2 runs (51 atoms): 8 s (24 k-points) and 25 s (96 k-points) on 16 vCPUs (AMD EPYC).", "r²SCAN single point with band energies, 2 runs (51 atoms, 24 k-points): 26 s (bands at 66 k-points) and 41 s (bands at 105 k-points) on 16 vCPUs (AMD EPYC).", "r²SCAN+SOC single point with band energies (51 atoms, 24 k-points, with a search for the band edges over many further k-points): 92 s on 16 vCPUs (AMD EPYC).", "Together these used 63 vCPU-minutes.", "Of these, the runs added for a study of the band edges with spin–orbit coupling (methods run: r²SCAN, r²SCAN+SOC) used 51 vCPU-minutes.", "A calculation may also rest on runs that weren't added for it."]}}